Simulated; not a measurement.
{"formula": "MoNiPt6", "space_group": "P4/mmm", "property": "plasma frequency and Fermi velocity", "method": {"name": "r²SCAN", "program": "The DFT code and BoltzTraP2 26.3.1", "known_error": "In our tests on 28 metals, its plasma frequencies missed the measured ones by 13% in the median and were mostly too high, most of all in the magnets Fe and FeSn, at 1.7 and 2.6 times the measured."}, "notes": ["BoltzTraP2 interpolated the bands from 7224 irreducible k-points. The sums over the Fermi surface are at 300 K, without spin–orbit coupling. The plasma frequency is Drude's, unscreened. All electrons are taken to have one mean free path λ, which isn't calculated. Correlations that make electrons heavier are left out.", "These are the figures of the magnetic order that is given, and can change much with that order.", "The remaining notes are on the crystal's structure and ground state.", "r²SCAN can give a metal moments that are too large, or that the real one lacks, and can choose the wrong order."], "structure": {"cell": {"a": 3.902, "c": 7.769}, "sites": [["Mo", "1a", 0, 0, 0], ["Ni", "1b", 0, 0, 0.5], ["Pt", "1c", 0.5, 0.5, 0], ["Pt", "1d", 0.5, 0.5, 0.5], ["Pt", "4i", 0, 0.5, 0.249]], "relaxed_in": "r²SCAN", "starting_structure": "a calculated one from the Alexandria database"}, "values": {"plasma_frequency_eV": 3.05, "rms_fermi_velocity_1e5_m_per_s": 2.38, "resistivity_times_mean_free_path_1e-16_ohm_m2": 15.3, "lowest_plasma_frequency_eV": 2.37, "highest_plasma_frequency_eV": 3.34, "resistivity_times_mean_free_path_along_best_axis_1e-16_ohm_m2": 12.9, "resistivity_times_mean_free_path_along_worst_axis_1e-16_ohm_m2": 24.2, "spin_polarisation_of_current_percent": 14}, "ground_state": {"method": "r²SCAN", "program": "dft", "energy_above_hull_meV_per_atom": 13, "magnetic_order": "ferrimagnetic"}, "notes_on_the_results": {"notes": ["The plasma frequency is 3.34 eV in the ab plane and 2.37 along c, with a root mean square of 3.05.", "The resistivity times λ is 12.9 × 10⁻¹⁶ Ω m² in the ab plane and 24.2 along c, with a harmonic mean of 15.3.", "The mean plasma frequency is 2.30 eV for the majority spin and 2.00 eV for the minority spin, which add in squares. In these sums the two spins have 0.53 and 0.40 states per eV and atom, with root-mean-square velocities of 2.37 and 2.38 × 10⁵ m/s. With one relaxation time, the current's spin polarisation is 14%, in favour of the majority spin."]}, "run_times": {"this_property": ["r²SCAN single point with band energies, 41 runs (16 atoms, 400 k-points, spin-polarised): from 40 s (bands at 63 k-points) to 4.6 min (bands at 344 k-points) on 16 vCPUs, summing to 57 min.", "BoltzTraP2, band interpolation and Boltzmann transport, 5 runs (16 atoms, 24 bands): from 6 s (63 irreducible k-points) to 49 s (2,663 irreducible k-points) on 4 vCPUs (Intel Xeon), summing to 77 s.", "BoltzTraP2, band interpolation and Boltzmann transport (16 atoms, 24 bands, 7,224 irreducible k-points): 3.0 min on 32 vCPUs (AMD EPYC).", "Together these used 17 vCPU-hours."]}}